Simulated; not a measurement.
{"formula": "TiMn3", "space_group": "C2/m", "property": "electric field gradients and quadrupole couplings", "method": {"name": "r²SCAN", "program": "dft", "known_error": "In our tests on 74 crystals, none a known magnet or with a U, 83 quadrupole couplings lay typically 10% from the measured ones, but small ones can be far off, and in four salts with nearly degenerate d orbitals Fe's Mössbauer splittings were mostly 1.6 to 3 times too large."}, "notes": ["The gradients are for atoms at rest. Vzz is the tensor's principal value of largest size. A coupling is the size of eQVzz/h, for the isotope's tabulated quadrupole moment Q (Stone, IAEA, INDC(NDS)-0833, 2021). A site's number counts its element's sites in the structure's order.", "The gradients are those of the magnetic state, whose order, uneven filling of the orbitals or slight distortion can give a site a gradient or an asymmetry that the structure's symmetry forbids. Where it makes a site's atoms differ, the largest is given. An NQR line leaves out the hyperfine field of that order, which would split it.", "The remaining notes are on the crystal's structure and ground state.", "r²SCAN can give a metal moments that are too large, or that the real one lacks, and can choose the wrong order.", "r²SCAN's large moments on Mn made several metals' volumes over 5% too large in our tests."], "caution": "Some of these results are doubtful; see the notes after them.", "structure": {"cell": {"a": 8.558, "b": 5.022, "c": 8.53, "beta": 110.91}, "sites": [["Ti", "2a", 0, 0, 0], ["Ti", "4i", 0.1275, 0, 0.4218], ["Mn", "2d", 0, 0.5, 0.5], ["Mn", "4i", 0.3333, 0, 0.0101], ["Mn", "4i", 0.409, 0, 0.7355], ["Mn", "8j", 0.1752, 0.2472, 0.7434]], "relaxed_in": "r²SCAN", "starting_structure": "a calculated one from the Alexandria database"}, "values": {"sites": {"Ti1": {"Vzz_1e21_V_per_m2": -1.81, "asymmetry": 0.5, "isotope": "49Ti", "quadrupole_coupling_size_MHz": 10.8, "highest_NQR_line_MHz": 2.25}, "Ti2": {"Vzz_1e21_V_per_m2": -0.86, "asymmetry": 0.66, "isotope": "49Ti", "quadrupole_coupling_size_MHz": 5.16, "highest_NQR_line_MHz": 1.05}, "Mn1": {"Vzz_1e21_V_per_m2": -3.81, "asymmetry": 0.16, "Vzz_axis": "at 28° to its shortest bond (to Mn)", "isotope": "55Mn", "quadrupole_coupling_size_MHz": 30.4, "highest_NQR_line_MHz": 9.07}, "Mn2": {"Vzz_1e21_V_per_m2": -2.97, "asymmetry": 0.17, "Vzz_axis": "at 35° to its shortest bond (to Mn)", "isotope": "55Mn", "quadrupole_coupling_size_MHz": 23.7, "highest_NQR_line_MHz": 7.07}, "Mn3": {"Vzz_1e21_V_per_m2": -2.78, "asymmetry": 0.39, "Vzz_axis": "along a", "isotope": "55Mn", "quadrupole_coupling_size_MHz": 22.2, "highest_NQR_line_MHz": 6.48}, "Mn4": {"Vzz_1e21_V_per_m2": 2.65, "asymmetry": 0.62, "Vzz_axis": "at 64° to its shortest bond (to Mn)", "isotope": "55Mn", "quadrupole_coupling_size_MHz": 21.1, "highest_NQR_line_MHz": 5.96}}}, "ground_state": {"method": "r²SCAN", "program": "dft", "energy_above_hull_meV_per_atom": 131, "magnetic_order": "antiferromagnetic"}, "notes_on_the_results": {"notes": ["By Löwdin's projections, Mn1's d orbitals hold 5.77 electrons, and dxy + dx²−y² − (dxz + dyz)/2 − dz² is −0.09, with z along the axis of Vzz; Mn2's d orbitals hold 5.68 electrons, and dxy + dx²−y² − (dxz + dyz)/2 − dz² is 0.00, with z along the axis of Vzz; Mn3's d orbitals hold 5.75 electrons, and dxy + dx²−y² − (dxz + dyz)/2 − dz² is −0.04, with z along the axis of Vzz. These counts move charge from anions to cations, so they compare only between sites with like neighbours, and to about 0.03 electron. A positive imbalance makes Vzz more positive, but uneven p orbitals, which aren't counted, often outweigh it.", "At Ti1 and Ti2, a coarser mesh of k-points may change the gradient by up to a quarter, or by 0.04 × 10²¹ V/m² where it is small.", "The remaining notes are on the crystal's structure and ground state.", "The crystal's relaxation began in space group R-3m with 12 atoms in the primitive cell, and didn't keep that symmetry.", "Another structure of this formula, one built by analogy in space group P6_3/mmc, lies 100 meV per atom below the crystal."]}, "run_times": {"this_property": ["r²SCAN single point with electric field gradients, 2 runs (24 atoms, spin-polarised): 1.8 min (270 k-points) and 3.3 min (588 k-points) on 16 vCPUs (Intel Xeon).", "r²SCAN single point (24 atoms, 270 k-points, spin-polarised): 2.7 min on 16 vCPUs (Intel Xeon).", "Together these used 2.1 vCPU-hours."]}}